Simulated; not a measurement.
{"formula": "C13H13NOSe", "space_group": "P-1", "property": "spin–orbit splittings at the band edges", "method": {"name": "r²SCAN with spin–orbit coupling", "program": "dft", "known_error": "In our tests on 11 semiconductors with no atom heavier than tellurium, r²SCAN's split-off energies were typically 5% under the measured ones (in Carrier and Wei, arXiv:cond-mat/0403409), while its gaps are usually too narrow, and its spin splittings have had only one test against measurement (Sakano et al., arXiv:1205.3005)."}, "notes": ["The bands, and so the gap, were made self-consistent with spin–orbit coupling, with no atom moved.", "The crystal has an inversion, which with time reversal keeps every level twofold, so no band's spins are split.", "Coordinates of k are in the reciprocal axes of the conventional cell.", "The remaining notes are on the crystal's structure and ground state.", "In a crystal of molecules, the gap in r²SCAN+rVV10 was typically 35 to 45% narrower than by G₀W₀ in our tests."], "values": {"r²SCAN_gap_without_the_coupling_eV": 2.57, "r²SCAN_gap_with_the_coupling_eV": 2.55, "valence_top_at": "Γ", "conduction_bottom_at": "zone-boundary point k = (0.5, −0.5, 0)", "valence_spin_splitting_meV": 0, "valence_spin_splitting_coefficient_α_eV_Å": 0, "conduction_spin_splitting_meV": 0, "conduction_spin_splitting_coefficient_α_eV_Å": 0}, "structure": {"cell": {"a": 7.025, "b": 8.114, "c": 11.087, "alpha": 109.77, "beta": 95.26, "gamma": 107}, "sites": [["C", "2i", 0.0557, 0.291, 0.3476], ["C", "2i", 0.07, 0.7732, 0.4722], ["C", "2i", 0.1035, 0.7477, 0.5889], ["C", "2i", 0.1233, 0.2394, 0.5823], ["C", "2i", 0.1566, 0.2082, 0.707], ["C", "2i", 0.1654, 0.1756, 0.9525], ["C", "2i", 0.2153, 0.3637, 0.9467], ["C", "2i", 0.249, 0.3038, 0.4013], ["C", "2i", 0.2619, 0.5502, 0.82], ["C", "2i", 0.2649, 0.5245, 0.0586], ["C", "2i", 0.2825, 0.2774, 0.518], ["C", "2i", 0.3124, 0.7112, 0.9293], ["C", "2i", 0.3133, 0.7039, 0.0535], ["H", "2i", 0.0027, 0.0956, 0.9131], ["H", "2i", 0.0173, 0.1106, 0.7138], ["H", "2i", 0.0312, 0.3113, 0.2566], ["H", "2i", 0.1945, 0.8072, 0.4234], ["H", "2i", 0.2035, 0.19, 0.0537], ["H", "2i", 0.2557, 0.7618, 0.6315], ["H", "2i", 0.2505, 0.0967, 0.8947], ["H", "2i", 0.2793, 0.1515, 0.711], ["H", "2i", 0.258, 0.5502, 0.7225], ["H", "2i", 0.3024, 0.6394, 0.239], ["H", "2i", 0.3536, 0.8432, 0.917], ["H", "2i", 0.3725, 0.3326, 0.3511], ["H", "2i", 0.4327, 0.285, 0.5593], ["O", "2i", 0.2669, 0.5088, 0.1757], ["N", "2i", 0.212, 0.3812, 0.828], ["Se", "2i", 0.3736, 0.9107, 0.2097]], "relaxed_in": "r²SCAN+rVV10", "starting_structure": "a measured one from the Crystallography Open Database"}, "ground_state": {"method": "r²SCAN+rVV10", "program": "dft", "energy_above_hull_meV_per_atom": 172, "magnetic_order": "none"}, "notes_on_the_results": {"notes": ["Without the coupling, neither edge is a threefold level that lies clear of the other bands, so no split-off energy is given."]}, "run_times": {"this_property": ["r²SCAN single point, 2 runs (58 atoms): 10 s (18 k-points) and 23 s (72 k-points) on 16 vCPUs (Intel Xeon).", "r²SCAN single point with band energies, 2 runs (58 atoms, 18 k-points): 13 s (bands at 110 k-points) and 21 s (bands at 30 k-points) on 16 vCPUs.", "r²SCAN+SOC single point with band energies (58 atoms, 18 k-points, with a search for the band edges over many further k-points): 53 s on 16 vCPUs (Intel Xeon).", "Together these used 32 vCPU-minutes."]}}